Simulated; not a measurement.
{"formula": "LiFe2F6", "space_group": "P4_2nm", "property": "magnetocrystalline anisotropy and orbital moments", "method": {"name": "r²SCAN with spin–orbit coupling, by second variation with a local stand-in for r²SCAN's exchange–correlation kernel in the spins' response", "program": "dft", "known_error": "On insulators with first-row d³ or high-spin d⁵ ions in our tests, it missed the measured anisotropy by up to 0.35 meV per magnetic atom."}, "notes": ["In the calculated order, spins are parallel out to 3.09 Å, and opposed in all of the Fe1–Fe2 pairs at 3.65 Å and in none of the Fe1–Fe1 pairs at 4.67 Å. An element's sites are numbered as they come in the structure. The real crystal's pattern can be another.", "Orbital moments are means over a site's atoms, within atomic spheres, in second variation, and positive where parallel to the atom's spin.", "The finest k-mesh has 512 points, with 117 empty bands and a smearing of 0.05 eV.", "The anisotropy is for 0 K, and includes the dipolar energy. We haven't tested the orbital moments against measurements.", "The remaining notes are on the crystal's structure and ground state.", "In our tests on five chlorides and bromides, the gap in r²SCAN with a U was up to 1.5 eV too narrow. We have tested no fluoride, whose gap may be several eV too narrow.", "r²SCAN+U can choose the wrong magnetic order, or give one to a crystal that really has none."], "values": {"anisotropy_constant_MJ_per_m3": 0.48, "anisotropy_energy_meV_per_magnetic_atom": 0.15, "easy_axis": "c", "direction_is_clear_of_the_known_error": false, "orbital_moments_μB": {"spins along c": {"Fe1": 0.044, "Fe2": 0.034}, "spins along [110]": {"Fe1": 0.034, "Fe2": 0.019}}}, "structure": {"cell": {"a": 4.666, "c": 9.287}, "sites": [["Li", "2a", 0, 0, 0], ["Fe", "2a", 0, 0, 0.3301], ["Fe", "2a", 0, 0, 0.6624], ["F", "4c", 0.1986, 0.1986, 0.5072], ["F", "4c", 0.1952, 0.1952, 0.8222], ["F", "4c", 0.2074, 0.2074, 0.1606]], "relaxed_in": "r²SCAN+U (U = 2.5 eV on Fe)", "starting_structure": "a measured one from the Crystallography Open Database"}, "measured": ["The measured direction of the moments is along c, at liquid-helium temperature, by neutron diffraction, on a powder (Shachar et al., Physical Review B, 1972).", "A measured direction is that of the real order, which may not be the calculated one, and can change with temperature."], "ground_state": {"method": "r²SCAN+U", "program": "dft", "energy_above_hull_meV_per_atom": 0, "magnetic_order": "antiferromagnetic"}, "notes_on_the_results": {"notes": ["Spin–orbit coupling is added to the collinear state by second variation. In r²SCAN the spin moments within atomic spheres are Fe1 ±3.63, Fe2 ±3.88, F1 ±0.12, F3 ±0.05 μB. This calculation leaves out the U, so its moments and gap differ from the ground state's. Without spin–orbit coupling, and on a rough k-mesh, the gap is about 0.2 eV.", "The easiest direction comes out as c. Spins along [110] cost 0.153 meV per magnetic atom more, and along [1 −1 0], the hardest, 0.153. The barrier between the first two is K = 0.48 MJ/m³. In our tests on insulators semilocal functionals have missed by as much as this K, so which direction is easiest is in some doubt. The order has less symmetry than the crystal, and these directions are for one of its domains.", "In meV per magnetic atom, the energy along [110] less that along c is made of +0.132 from spin–orbit coupling in second variation and +0.021 from the dipolar fields of every atom's moment, an anion's too (without a sample's shape). Half the change in each element's spin–orbit energy is Li +0.000, Fe +0.104, F +0.027. That splits what two elements cause together equally between them, and would add up to the first part if second order were exact."]}, "run_times": {"this_property": ["r²SCAN single point with force-theorem magnetic anisotropy (18 atoms, 64 k-points, spin-polarised): 2.2 min on 4 vCPUs (AMD EPYC).", "r²SCAN single point with force-theorem magnetic anisotropy (18 atoms, 64 k-points, 512-point k-mesh for the non-self-consistent bands, spin-polarised): 1.7 min on 16 vCPUs (AMD EPYC).", "pymatgen, Ewald sums of magnetic dipoles: 1 s on 4 vCPUs (AMD EPYC).", "Together these used 36 vCPU-minutes."]}}